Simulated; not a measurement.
{"step": "CH3CH(CH3)NCCH3* → CH3C(CH3)NCCH3* + H*", "face": "θ-CuAl₂(001)", "about": "Part of a network of reactions for the thermal atomic layer deposition of CuAl2 on itself. The slab was cut from the crystal at rev-vdW-DF2's lattice (a = 6.044, c = 4.870 Å), and is 7.1 Å thick, with its lowest 55% of atoms held and Al outermost. In rev-vdW-DF2 it had the lowest surface energy of 29 endings of 9 low-index faces that aren't polar, each in its smallest cell, at chemical potentials midway between those of the film's equilibria with its two neighbouring solids. In rev-vdW-DF2's tests of this slab with Cl, CO and an adatom, a finer k-mesh than the energies' moved an energy of adsorption by up to 0.07 eV (5.8%), a wider cell (where the site was the same) by 0.02 eV (1.8%), and more held layers by 0.10 eV (8.0%), where the percentages are of those energies' mean size. The film is taken to be this form of the crystal, though it may grow in another, or be amorphous.", "method": "Plane-wave PAW DFT in our DFT code. rev-vdW-DF2 made the structures and vibrations, from starts that learned potentials proposed, and r²SCAN+rVV10, optB88-vdW and RPBE are single points on those structures. optB88-vdW is close kin to rev-vdW-DF2, so their agreement shows little, and RPBE has no dispersion, so it binds large fragments too weakly. A star marks what is adsorbed. Each fragment is alone in its cell on a clean face, where a film that grows is crowded and rough. Energies are electronic, with no zero-point energy unless they say so. The slab is Al64Cu24, with its lowest 48 atoms held, in a cell of 1.46 nm² by 25 Å, with a dipole correction. Its k-mesh is 3×3 for structures and 3×3 for energies, which are extrapolated from a Gaussian smearing of 0.2 eV. Each energy had a search for lower electronic states. rev-vdW-DF2's also tested for a magnet, and the other methods have spin only where it found one. Wavenumbers are with the slab held still, so by the reduced mass the stretch of a bond to one of its atoms is too low, by up to about half where that atom is much the lighter. Reactants and products are each at their lowest found, and apart, from runs that aren't among those timed here. Atoms count as bonded within 1.22 times the sum of their covalent radii plus 0.1 Å, and hollows of different stacking aren't told apart.", "search": "The learned potential PET-MAD began 18 scans and 40 guesses with the bonds half made, and refined the lowest, which it also tried at 24 other places. Another learned potential climbed from 32 copies of the lowest tops. DFT tried 3 of the lowest paths, and a lower one may exist. Moves between sites and conformers are taken to be faster than the step. One calculator jumped between all these structures, which is the likely cause of any warning on its trajectory's energy.", "known_errors": ["Against 15 barriers of small molecules on Ru, Rh, Ir and NiAl, derived from measurements (three are those of functionals that match molecular beams, one of them RPBE), the mean absolute error was 0.41 eV (46% of the mean size) in rev-vdW-DF2, 0.50 (55%) in r²SCAN+rVV10, 0.35 (39%) in optB88-vdW and 0.16 (18%) in RPBE. On average rev-vdW-DF2 put the 7 from the gas 0.56 eV (77%) too low, the 5 splittings on the surface 0.29 eV (31%) too low and the 3 recombinations 0.28 eV (22%) too high. In rev-vdW-DF2, 29 differences between them of over 0.2 eV (0.87 on average) were 58% off, and 86% had the right sign. So rev-vdW-DF2 missed our pass mark (0.2 eV and 25%, with differences under 50% off and 85% right in sign). RPBE met it. Trends between faces are barely tested. No measured case had a halogen, a precursor or a large ligand, or was on Mo or a silicide.", "A random 162 steps were searched again on PET-MAD alone, about three times as hard and from another seed. In rev-vdW-DF2 its top was over 0.1 eV lower (about 14% of a typical barrier) in 24, and that much higher in 11. Only 10 of the lower ones were converged saddles that lead to the products, and those were at most 0.5 eV lower.", "As a test of the program alone, VASP made r²SCAN+rVV10 single points on the same structures for 1099 steps of smaller fragments without spin. Its barriers differed from our DFT code's by a mean 0.004 eV (0.6% of their mean size), and by at most 0.03."], "outcome": "The top is a saddle that was converged on DFT's forces, with a negative curvature along its mode. DFT relaxations from its two sides gave the structures before and after it. Those could stop at 0.05 eV/Å, so either may be a shelf and no true minimum.", "top_above_the_reactants_eV": {"rev-vdW-DF2": 0.83, "r²SCAN+rVV10": 0.86, "optB88-vdW": 0.83, "RPBE": 0.93, "range": "0.10 eV, 12% of their mean size (0.03 eV without RPBE)"}, "reaction_energy_eV": {"rev-vdW-DF2": 0.41, "r²SCAN+rVV10": 0.4, "optB88-vdW": 0.38, "RPBE": 0.37, "range": "0.04 eV, 10% of their mean size (0.03 eV without RPBE)", "signs": "agree"}, "rates": {"about": "By transition-state theory, at kT/h over the highest in free energy of the top and the two sides, with no tunnelling, diffusion or count of equivalent paths. Where two fragments meet, a constant is per site, and is to be multiplied by both coverages. The adsorbate's atoms vibrate harmonically on a rigid slab, with imaginary modes and those under 50 cm⁻¹ raised to that, which understates the entropy of what is loosely bound.", "°C": [200, 300, 400], "forward": {"rev-vdW-DF2_zero_point_change_to_the_top_eV": -0.17, "rev-vdW-DF2_prefactor_over_the_top_at_300_°C_per_s": "2.2e+12", "log10_rate_constant_per_s": {"rev-vdW-DF2": [5.3, 6.6, 7.5], "r²SCAN+rVV10": [5.0, 6.3, 7.3], "optB88-vdW": [5.3, 6.5, 7.5], "RPBE": [4.3, 5.7, 6.7], "range": [1.0, 0.9, 0.8], "range_without_RPBE": [0.3, 0.3, 0.2]}}, "backward": {"rev-vdW-DF2_zero_point_change_to_the_top_eV": -0.03, "rev-vdW-DF2_prefactor_over_the_top_at_300_°C_per_s": "1.4e+12", "log10_rate_constant_per_s": {"rev-vdW-DF2": [8.0, 8.7, 9.2], "r²SCAN+rVV10": [7.7, 8.4, 9.0], "optB88-vdW": [7.7, 8.5, 9.0], "RPBE": [6.6, 7.6, 8.2], "range": [1.4, 1.1, 1.0], "range_without_RPBE": [0.3, 0.3, 0.2]}}}, "in_rev-vdW-DF2": {"apart": {"CH3CH(CH3)NCCH3*": "C to 2 Al; N to 1 Al", "CH3C(CH3)NCCH3*": "C to 2 Al; N to 1 Al", "H*": "H to 1 Al"}, "along_the_path": {"before": {"eV_against_the_top_on_the_structures_mesh": -0.72, "parting_C7–H8_Å": 1.11, "bonded": "C to 2 Al; N to 1 Al"}, "top": {"eV_against_the_top_on_the_structures_mesh": 0.0, "parting_C7–H8_Å": 1.66, "bonded": "C to 2 Al; N to 1 Al; H to 1 Al"}, "after": {"eV_against_the_top_on_the_structures_mesh": -0.46, "parting_C7–H8_Å": 3.11, "bonded": "C to 2 Al; N to 1 Al; H to 1 Al"}}, "at_the_top": {"bonds_to_the_slab_Å": {"C5–Al(s)": [2.02, 2.11], "N6–Al(s)": [1.93], "H8–Al(s)": [1.76]}, "own_bonds_Å": {"C1–C5": 1.53, "C5–N6": 1.47, "N6–C7": 1.36, "C7–C9": 1.51, "C7–C13": 1.5}, "bader_charge_e": -2.17, "bader_charges_e": {"C1": 0.02, "C5": -0.89, "N6": -1.33, "C7": 0.47, "C9": 0.03, "C13": 0.02}, "work_function_eV": {"clean": 4.06, "with_it": 3.68}, "largest_move_of_a_slab_atom_Å": 0.5, "wavenumbers_cm-1": "681i 93 127 135 158 187 204 224 240 264 310 320 397 417 487 570 667 764 790 874 914 966 987 1003 1006 1064 1072 1200 1228 1341 1345 1351 1362 1404 1412 1419 1436 1441 1453 2889 2912 2926 2941 2959 2976 2987 3016 3022", "structure_Å": "C1 0.00 0.00 2.70; H2 -0.55 0.90 2.37; H3 0.88 0.34 3.28; H4 -0.67 -0.53 3.39; C5 0.44 -0.83 1.49; N6 1.48 -1.82 1.78; C7 1.38 -2.81 2.70; H8 1.33 -4.23 1.83; C9 2.66 -3.20 3.40; H10 3.51 -3.18 2.71; H11 2.58 -4.20 3.85; H12 2.86 -2.46 4.20; C13 0.12 -3.01 3.50; H14 0.08 -2.32 4.36; H15 0.09 -4.04 3.91; H16 -0.78 -2.85 2.89; Al(s) -0.91 -1.59 0.19; Al(s) 1.18 0.45 -0.02; Al(s) 2.43 -2.31 0.17; Al(s) 1.39 -5.18 0.36"}}, "run_times": ["a search for a fragment's poses with the learned potential PET-MAD (104 atoms): 530 s on 16 vCPUs (AMD EPYC).", "a search for a step's saddles with the learned potential PET-MAD (104 atoms): 1,020 s on 16 vCPUs (AMD EPYC).", "rev-vdW-DF2 search for a saddle and its ends in our DFT code, with the learned potential PET-MAD choosing the steps, 2 runs (104 atoms): 608 to 1,769 s each on 16 vCPUs (Intel Xeon).", "rev-vdW-DF2 relaxation of a slab in our DFT code (88 atoms): 45 s on 16 vCPUs (AMD EPYC).", "rev-vdW-DF2 single point on a slab in our DFT code, with a search for lower electronic states, 3 runs (88 to 104 atoms): 29 to 316 s each on 16 vCPUs (AMD EPYC).", "r²SCAN+rVV10 single point on a slab in our DFT code, with a search for lower electronic states, 2 runs (88 to 104 atoms): 112 to 170 s each on 16 vCPUs (AMD EPYC).", "optB88-vdW single point on a slab in our DFT code, with a search for lower electronic states, 2 runs (88 to 104 atoms): 32 to 63 s each on 16 vCPUs (AMD EPYC).", "RPBE single point on a slab in our DFT code, with a search for lower electronic states, 2 runs (88 to 104 atoms): 34 to 56 s each on 16 vCPUs (AMD EPYC, Intel Xeon).", "searches for saddles and their ends with a learned potential, and not DFT (104 atoms): 22 s on one shared H100.", "rev-vdW-DF2 force constants of an adsorbate by finite differences in our DFT code, 3 runs (104 atoms): 837 to 3,281 s each on 16 vCPUs (AMD EPYC, Intel Xeon)."]}